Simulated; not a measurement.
{"formula": "Fe2Pt9Ga", "space_group": "P4/mmm", "property": "magnetocrystalline anisotropy and orbital moments", "method": {"name": "r²SCAN with spin–orbit coupling, in the projected form, by second variation, summed by tetrahedra", "program": "dft", "known_error": "On 20 ferromagnetic metals in our tests, given their measured structures and orders, it had the measured easy direction for 16 and the anisotropy constant within a factor of two for 10, but another order can reverse its sign. r²SCAN has no unique form for spins that can tilt. On 60 random magnets with small cells, in the DFT code but with smearing, older PAW data and coarser k-meshes, the spin–orbit part in its multicollinear form, which we trust less, differed from the projected form's by a median of 21%, and had the other sign for 6. In the projected form, second variation came within 10% of self-consistent runs for 56 of the 58 of those that had both."}, "notes": ["With so heavy an element, second variation can be a third off a self-consistent result.", "The anisotropy is for 0 K, and includes the dipolar energy. We haven't tested the orbital moments against measurements.", "An element's sites are numbered as they come in the structure.", "The remaining notes are on the crystal's structure and ground state.", "r²SCAN puts the magnetic metals Cr, Fe and Co too low in energy beside many of their compounds, so one that has been made can seem unstable, most of all where that element is among its competing phases.", "r²SCAN can give a metal moments that are too large, or that the real one lacks, and can choose the wrong order."], "caution": "The crystal's structure or ground state is in some doubt; see the notes after the results.", "values": {"anisotropy_constant_MJ_per_m3": 0.33, "anisotropy_energy_meV_per_magnetic_atom": 0.18, "easy_axis": "c", "direction_is_clear_of_the_k_point_error": true, "orbital_moments_μB": {"spins along c": {"Fe": 0.04, "Pt2": 0.018, "Pt4": 0.014}, "spins along a": {"Fe": 0.05, "Pt2": 0.017, "Pt4": 0.016}}}, "structure": {"cell": {"a": 3.885, "c": 11.723}, "sites": [["Fe", "2g", 0, 0, 0.3332], ["Pt", "1c", 0.5, 0.5, 0], ["Pt", "2e", 0, 0.5, 0.5], ["Pt", "2h", 0.5, 0.5, 0.3339], ["Pt", "4i", 0, 0.5, 0.169], ["Ga", "1a", 0, 0, 0]], "relaxed_in": "r²SCAN", "starting_structure": "a calculated one from the Alexandria database"}, "ground_state": {"method": "r²SCAN", "program": "dft", "energy_above_hull_meV_per_atom": 6, "magnetic_order": "antiferromagnetic"}, "notes_on_the_results": {"notes": ["In the calculated order, spins are opposed in half of the Fe–Fe pairs at 3.89 Å and in none at 3.91 Å. The real crystal's pattern can be another.", "Spin–orbit coupling is added to the collinear state by second variation. In r²SCAN the spin moments within atomic spheres are Fe ±3.63; Pt2 ±0.17 and 0.00; Pt4 ±0.11 and 0.00 μB.", "The easiest direction is c. Spins along a cost 0.180 meV per magnetic atom more, and along b, the hardest, 0.185. The barrier between the first two is K = 0.326 MJ/m³, to within about 0.084 from the k-points and how they are summed. The order has less symmetry than the crystal, and this is for the domain whose spins are reversed by the shortest step along b and kept by that along a.", "In meV per magnetic atom, the energy along a less that along c is made of +0.098 from spin–orbit coupling in second variation with smearing, +0.093 from removing the smearing and −0.011 from the dipolar fields between the atoms (without a sample's shape). Half the change in each element's spin–orbit energy is Fe −0.204, Pt −0.041, Ga +0.000. That splits what two elements cause together equally between them, and would add up to the first part if second order were exact. Here the shares add up to −0.245, which is far from it, so they are at best a rough guide to which element causes the anisotropy.", "Orbital moments are means over a site's atoms, projected on orthogonalised (Löwdin) atomic orbitals, in second variation, and positive where parallel to the atom's spin.", "The dipolar part is summed over the spin density of the run without spin–orbit coupling. It leaves out each atom's field on itself, taking an atom to be all the points that lie nearest to it.", "In its projected form, r²SCAN sees the spin density only along the direction that is being tested, so a tilt of the spins away from that direction has no exchange field.", "By the DFT code's own check, second variation's spin–orbit part may be off even in sign, through terms of higher order in the coupling or too coarse a k-mesh.", "The finest k-mesh has 4,050 points. The directions' energies are summed on it by tetrahedra, which have no smearing but converge more slowly with the k-mesh. The density, the spin and orbital moments and the elements' shares have a Gaussian smearing of 0.1 eV. The PAW data and the cutoff, of 627 eV, are the defaults of the DFT code.", "The remaining notes are on the crystal's structure and ground state.", "In its magnetic order, a distortion strains the crystal by up to 0.4%, which is averaged out in the structure that is given."]}, "run_times": {"this_property": ["r²SCAN single point (24 atoms, 150 k-points, spin-polarised): 40 s on 16 vCPUs (Intel Xeon).", "NumPy and SciPy, dipolar sum over the spin density: 9 s on 16 vCPUs (Intel Xeon).", "r²SCAN single point with force-theorem magnetic anisotropy, continued from the converged state, 2 runs (24 atoms, 150 k-points, spin-polarised): 8.8 min (1,200-point k-mesh for the non-self-consistent bands) and 25 min (4,050-point k-mesh for the non-self-consistent bands) on 16 vCPUs (Intel Xeon).", "Together these used 9.2 vCPU-hours."]}}